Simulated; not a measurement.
{"formula": "LiMnP3O9", "space_group": "P2_12_12_1", "property": "band gap and magnetic moments under pressure", "method": {"name": "r²SCAN+U (U = 1.7 eV on Mn), from cells of slightly less and more volume with the shape and atoms relaxed, at 0 K", "program": "dft", "known_error": "In our tests of r²SCAN on nine mostly stiff crystals without moments, the gap's dE/d ln V was on average 1.0 eV from the measured one and its dE/dP 7 meV per GPa, though a soft crystal's error per GPa can be many times that, and those tests say nothing of a magnet's slopes."}, "notes": ["The remaining notes are on the crystal's structure and ground state.", "In our tests on oxides of divalent Mn or Ni, the gap in r²SCAN with a U was mostly too narrow, by up to 1.8 eV.", "r²SCAN+U can choose the wrong magnetic order, or give one to a crystal that really has none."], "caution": "Some of these results are doubtful; see the notes after them.", "structure": {"cell": {"a": 8.455, "b": 8.672, "c": 8.765}, "sites": [["Li", "4a", 0.1527, 0.1359, 0.3847], ["Mn", "4a", 0.1275, 0.8565, 0.1626], ["P", "4a", 0.0274, 0.3224, 0.6815], ["P", "4a", 0.1906, 0.4767, 0.1889], ["P", "4a", 0.1996, 0.8073, 0.5632], ["O", "4a", 0.0392, 0.773, 0.6557], ["O", "4a", 0.091, 0.6073, 0.1342], ["O", "4a", 0.105, 0.8775, 0.9166], ["O", "4a", 0.1284, 0.3812, 0.3179], ["O", "4a", 0.1284, 0.1958, 0.6193], ["O", "4a", 0.1374, 0.4633, 0.734], ["O", "4a", 0.1571, 0.8624, 0.4082], ["O", "4a", 0.1919, 0.0968, 0.1585], ["O", "4a", 0.2306, 0.3641, 0.0483]], "relaxed_in": "r²SCAN+U (U = 1.7 eV on Mn)", "starting_structure": "a calculated one from the Materials Project"}, "values": {"gap_slope_with_pressure_meV_per_GPa": -12.8, "gap_slope_with_log_volume_eV": 1.0, "least_direct_gap_slope_with_log_volume_eV": 0.96, "log_moment_slope_with_log_volume": 0.01, "hydrostatic_bulk_modulus_GPa": 78.6}, "ground_state": {"method": "r²SCAN+U", "program": "dft", "energy_above_hull_meV_per_atom": 0, "band_gap_eV": 4.76, "magnetic_order": "antiferromagnetic", "kind_of_order_is_decided_in_this_method": false}, "notes_on_the_results": {"notes": ["With 2% less and more volume (steps of 0.02 in ln V), and the shape and atoms relaxed, in the same magnetic order, the pressure changes by +1.65 and −1.49 GPa, which is a bulk modulus of 78.6 GPa. Each 1% of volume changes a by 0.31%, b by 0.33% and c by 0.36%.", "The r²SCAN+U gap changes by −22 meV when squeezed and by +18 meV when stretched, so dE/d ln V is 1.00 eV and dE/dP is −12.8 meV per GPa.", "The least direct gap changes by −20 meV when squeezed and by +18 meV when stretched, so its dE/d ln V is 0.96 eV and its dE/dP is −12.2 meV per GPa.", "The integral of the spin density's size, which is 0.36 μB per atom, changes by −0.03% when squeezed and by +0.03% when stretched, so d ln m/d ln V is 0.01.", "A slope of under 1 eV in the volume is within the method's error, so even its sign is unsure.", "The remaining notes are on the crystal's structure and ground state.", "Learned potentials relaxed some other structures of this formula and put them higher, and DFT didn't calculate them, so one may still be lower.", "The magnetic order is undecided, since the lowest states are too close to rank with confidence.", "The gap depends on the order: in r²SCAN+U and on the same k-points, another state, with a net moment of 5.0 μB per formula unit, has a gap that is 0.17 eV narrower."]}, "run_times": {"this_property": ["r²SCAN+U relaxation in a fixed cell, 6 runs (56 atoms, 54 k-points, spin-polarised): from 2.6 min (8 steps) to 6.7 min (7 steps) on 16 vCPUs, summing to 27 min.", "r²SCAN+U single point with band energies, 3 runs (56 atoms, 54 k-points, bands at 46 k-points, spin-polarised): 70 s to 5.1 min each on 16 vCPUs, summing to 7.8 min.", "Together these used 9.2 vCPU-hours."]}}